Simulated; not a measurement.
{"material": "amorphous Hf₄₂La₃₁Zr₁₆Ti₁₁ oxide", "family": "amorphous high-κ oxides", "design": {"base": "Hf", "second": "La", "second_percent": 31, "third": "Ti", "third_percent": 11, "fourth": "Zr", "fourth_percent": 16, "nitrogen": 0}, "nominal_atomic_percent": {"Hf": 14.76, "La": 10.9, "O": 64.85, "Ti": 3.87, "Zr": 5.62}, "method": "One cell of this glass, which learned potentials quenched from the melt and DFT then relaxed. One cell's values scatter about the glass's. Springs kept the hot anions from pairing. So fast a quench leaves more disorder than a real glass has, and the composition may really crystallise or unmix. VASP then calculated the cells in r²SCAN+rVV10 at one k-point, without spin. A cell counts as relaxed if no force is over 0.15 eV/Å. A learned potential proposes how the ions follow a strain or a field, and directions in which it slides are pinned. That can leave one cell's modulus a fifth too high. The moduli are Voigt's averages, an upper bound. Neighbours are counted within 1.32 times the cation's usual distance to its three nearest anions, and their means are over the cations. The mean bond length averages each kind of bond's median. The formation energy is from the elements' crystals and molecules, whose runs had their own cutoff and k-meshes, with no correction. The electrons' responses are plain r²SCAN's. The spectrum is of independent electrons on a finer mesh, with the empty bands raised by HSE06's shift. Tauc's line is fitted where α is 30,000 to 200,000 per cm, and no gap is given where it ends well below the cells' lowest transitions. The index is at 633 nm, from ε∞ in a finite field, with that spectrum's dispersion.", "check_against_measurements": {"summary": "Against measurements on dense films and bulk glasses of oxides and oxynitrides, this method's mean error, and its root-mean-square error in a change, were: density 1% low and 5% (45 cases); Young's modulus 18% low and 21% (29 cases); index 1% high and 3% (34 cases); dielectric constant κ 3% low and 37% (76 cases); Tauc gap 13% low and 23% (31 cases, and 1 with no value). Over amorphous materials of all sorts, they were 1% high and 2% for 50 bond lengths, and 1% high and 13% for 53 coordination numbers. No formation energy or thermal conductivity was compared.", "properties": {"density": {"bar": "met", "least_change_taken_as_resolved": "12%"}, "Young's modulus": {"bar": "missed, with an error in a change of 21% (23% among films), against a bar of 11% and 64% for predicting no change", "least_change_taken_as_resolved": "26%"}, "refractive index": {"bar": "missed, with an error in a change of 4.1% among films, against a bar of 3.5% and 19% for predicting no change", "least_change_taken_as_resolved": "7%"}, "dielectric constant κ": {"bar": "missed, with an error in a change of 37% (45% among films), against a bar of 15% and 90% for predicting no change", "least_change_taken_as_resolved": "57%"}, "Tauc gap": {"bar": "missed, with an error in a change of 23%, against a bar of 9% and 39% for predicting no change", "least_change_taken_as_resolved": "26%"}, "mean bond length": {"bar": "missed, with an error in a change of 2.7% among films, against a bar of 2% and 22% for predicting no change", "least_change_taken_as_resolved": "4%"}, "mean coordination number": {"bar": "missed, with an error in a change of 13% (15% among films), against a bar of 10% and 69% for predicting no change", "least_change_taken_as_resolved": "17%"}}}, "known_limit": "In the comparison with measurements, five of nine films with much La or Zr had a calculated κ of 1.6 to 1.8 times the measured one, though two of LaLuO₃ had a third too little. So a rise in κ that comes from adding either may not be real.", "atoms_in_the_cell": {"Hf": 15, "La": 12, "O": 66, "Ti": 4, "Zr": 5}, "density_g_per_cm3": 7.151, "youngs_modulus_gpa": 125.543, "mean_coordination": 6.5, "mean_bond_length_angstrom": 2.233, "formation_energy_ev_per_atom": -3.717, "static_dielectric_constant": 20.418, "refractive_index": 2.101, "tauc_gap_ev": 4.724, "bulk_modulus_gpa": 113.739, "shear_modulus_gpa": 47.697, "electronic_dielectric_constant": 4.276, "hse06_gap_between_levels_at_gamma_ev": 4.623, "failures": [], "structure_from_the_learned_potential": {"cubic_cell_side_angstrom": 11.213, "positions_angstrom": {"Hf": [[7.399, 0.755, 8.611], [1.68, 3.795, 3.579], [6.424, 9.194, 7.063], [4.994, 7.723, 1.176], [6.661, 5.458, 3.139], [9.933, 4.146, 1.89], [2.231, 0.303, 8.235], [5.202, 1.828, 2.779], [7.332, 1.774, 0.348], [4.582, 4.356, 0.941], [4.619, 10.777, 0.066], [10.388, 0.931, 9.84], [3.19, 6.705, 3.83], [6.315, 6.113, 9.31], [0.786, 3.15, 7.592]], "La": [[6.849, 9.784, 3.269], [8.927, 7.342, 1.012], [0.474, 7.52, 6.97], [10.315, 0.52, 2.512], [9.561, 10.719, 6.207], [0.948, 9.406, 11.186], [9.165, 4.432, 9.215], [4.608, 2.662, 9.186], [2.125, 1.87, 0.769], [8.402, 6.503, 5.96], [2.908, 10.261, 3.6], [1.368, 5.628, 0.357]], "O": [[10.307, 7.572, 5.034], [10.994, 2.812, 9.435], [0.685, 3.609, 1.624], [8.606, 0.444, 10.686], [5.512, 2.455, 4.794], [10.099, 3.788, 7.01], [2.882, 0.771, 5.385], [9.793, 6.553, 7.943], [0.584, 10.847, 9.311], [7.629, 2.629, 9.714], [4.649, 8.801, 8.334], [6.915, 0.839, 2.14], [6.202, 3.707, 2.336], [0.994, 3.023, 5.492], [5.951, 4.716, 10.739], [6.27, 5.594, 5.055], [4.354, 5.92, 8.79], [4.524, 3.952, 7.071], [8.175, 6.573, 10.109], [4.732, 5.875, 2.452], [7.205, 4.84, 7.794], [6.007, 0.515, 10.131], [2.642, 7.348, 7.892], [10.202, 9.109, 7.633], [8.216, 3.883, 5.119], [4.071, 8.363, 2.902], [3.029, 0.358, 10.222], [9.295, 0.889, 8.061], [8.98, 2.541, 1.336], [9.909, 8.729, 10.598], [3.588, 9.009, 11.149], [3.463, 3.126, 2.547], [11.163, 7.509, 1.751], [7.637, 9.863, 8.586], [9.321, 9.59, 2.916], [10.135, 5.234, 0.25], [3.031, 3.792, 10.991], [0.63, 1.055, 7.04], [1.767, 8.077, 4.327], [1.467, 5.034, 7.53], [7.15, 7.452, 7.802], [10.737, 4.207, 3.819], [3.685, 6.347, 0.225], [1.954, 5.641, 2.639], [6.327, 2.098, 7.42], [5.626, 7.607, 10.429], [1.73, 7.456, 10.148], [0.073, 0.712, 0.453], [9.917, 1.526, 4.813], [2.094, 9.78, 7.07], [4.781, 9.741, 5.88], [3.915, 7.175, 5.754], [4.219, 0.563, 7.777], [1.236, 1.626, 3.323], [6.784, 7.373, 2.253], [5.136, 0.105, 3.946], [5.876, 9.605, 1.16], [3.805, 0.379, 1.737], [0.31, 10.611, 4.719], [8.606, 5.505, 2.618], [6.972, 11.138, 6.536], [7.54, 8.704, 5.458], [2.799, 4.977, 4.938], [0.958, 10.014, 2.246], [5.201, 2.284, 0.555], [2.399, 2.36, 8.478]], "Ti": [[9.924, 3.29, 5.233], [1.114, 1.085, 5.171], [3.576, 7.474, 9.723], [3.539, 8.722, 6.904]], "Zr": [[11.145, 8.56, 3.442], [6.372, 3.768, 6.208], [8.923, 8.233, 8.949], [5.079, 0.755, 5.974], [3.325, 5.53, 6.928]]}}, "structure_relaxed_by_dft": {"cubic_cell_side_angstrom": 11.199, "positions_angstrom": {"Hf": [[7.388, 0.745, 8.598], [1.682, 3.788, 3.575], [6.388, 9.176, 7.056], [4.986, 7.72, 1.152], [6.664, 5.447, 3.133], [9.922, 4.148, 1.887], [2.236, 0.302, 8.205], [5.209, 1.831, 2.777], [7.318, 1.776, 0.343], [4.559, 4.358, 0.949], [4.614, 10.771, 0.057], [10.369, 0.907, 9.802], [3.221, 6.698, 3.816], [6.3, 6.087, 9.287], [0.781, 3.14, 7.573]], "La": [[6.799, 9.744, 3.262], [8.93, 7.351, 1.029], [0.467, 7.526, 7.037], [10.285, 0.527, 2.51], [9.503, 10.649, 6.146], [0.96, 9.396, 11.181], [9.164, 4.434, 9.222], [4.594, 2.65, 9.199], [2.112, 1.854, 0.785], [8.396, 6.504, 5.97], [2.911, 10.263, 3.616], [1.362, 5.626, 0.355]], "O": [[10.317, 7.608, 5.081], [10.981, 2.791, 9.413], [0.681, 3.609, 1.622], [8.583, 0.438, 10.65], [5.504, 2.461, 4.79], [10.078, 3.786, 6.996], [2.872, 0.767, 5.432], [9.772, 6.548, 7.986], [0.613, 10.828, 9.296], [7.645, 2.634, 9.699], [4.627, 8.783, 8.294], [6.922, 0.835, 2.143], [6.2, 3.7, 2.326], [0.994, 3.019, 5.482], [5.933, 4.697, 10.727], [6.27, 5.59, 5.044], [4.334, 5.897, 8.788], [4.533, 3.949, 7.064], [8.124, 6.584, 10.132], [4.739, 5.874, 2.452], [7.211, 4.839, 7.788], [6.003, 0.533, 10.126], [2.659, 7.322, 7.83], [10.148, 9.122, 7.65], [8.204, 3.885, 5.089], [4.097, 8.373, 2.895], [3.036, 0.387, 10.206], [9.281, 0.848, 8.03], [8.967, 2.544, 1.341], [9.889, 8.752, 10.594], [3.57, 9.005, 11.118], [3.464, 3.126, 2.544], [11.164, 7.515, 1.761], [7.578, 9.839, 8.597], [9.305, 9.598, 2.981], [10.113, 5.24, 0.246], [3.014, 3.778, 10.982], [0.621, 1.053, 7.035], [1.803, 8.074, 4.329], [1.464, 5.021, 7.519], [7.109, 7.436, 7.797], [10.732, 4.207, 3.816], [3.674, 6.333, 0.236], [1.973, 5.639, 2.631], [6.316, 2.093, 7.411], [5.573, 7.597, 10.375], [1.725, 7.442, 10.087], [0.057, 0.699, 0.441], [9.891, 1.52, 4.799], [2.078, 9.753, 7.057], [4.769, 9.734, 5.847], [3.975, 7.148, 5.724], [4.241, 0.521, 7.795], [1.248, 1.62, 3.317], [6.783, 7.362, 2.232], [5.131, 0.115, 3.947], [5.887, 9.586, 1.117], [3.82, 0.374, 1.734], [0.319, 10.589, 4.709], [8.613, 5.504, 2.643], [6.956, 11.118, 6.532], [7.539, 8.701, 5.459], [2.8, 4.964, 4.919], [0.974, 10.008, 2.247], [5.196, 2.282, 0.556], [2.408, 2.35, 8.425]], "Ti": [[9.904, 3.291, 5.222], [1.102, 1.077, 5.178], [3.579, 7.461, 9.683], [3.523, 8.697, 6.844]], "Zr": [[11.156, 8.565, 3.465], [6.373, 3.756, 6.207], [8.881, 8.237, 8.963], [5.066, 0.765, 5.976], [3.321, 5.511, 6.894]]}}, "run_times": ["melt and quench on the learned potential PET-MAD-S 1.6 (with VASP's single points, to correct its pressure), 6 runs (97 to 102 atoms): 6,234 to 20,301 s each on 4 vCPUs (AMD EPYC).", "r²SCAN+rVV10 relaxation in VASP, 6 runs (97 to 102 atoms): 545 to 3,494 s each on 16 vCPUs (AMD EPYC).", "r²SCAN response to a field in VASP, 4 runs (97 to 102 atoms): 1,586 to 4,214 s each on 16 vCPUs (AMD EPYC, Intel Xeon).", "r²SCAN+rVV10 force constants in VASP, 4 runs (97 to 102 atoms): 858 to 2,278 s each on 16 vCPUs (AMD EPYC).", "r²SCAN+rVV10 elastic constants in VASP, 6 runs (97 to 102 atoms): 855 to 3,975 s each on 16 vCPUs (AMD EPYC, Intel Xeon).", "HSE06 levels in VASP, 4 runs (97 to 102 atoms): 470 to 633 s each on 16 vCPUs (AMD EPYC, Intel Xeon).", "r²SCAN optical spectrum in VASP, 4 runs (97 to 102 atoms): 858 to 1,426 s each on 16 vCPUs (AMD EPYC, Intel Xeon)."]}